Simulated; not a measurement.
{"formula": "BaPdTeO6", "space_group": "P312", "property": "orbital make-up of the electronic states", "method": {"name": "r²SCAN, with Löwdin's projections of the states", "program": "our DFT code", "known_error": "In our tests on 61 crystals, our DFT code and VASP agreed within 0.05 eV on a centre and 1 point on a share nine times in ten, but another choice of orbitals often changes a share by 10 to 60% of itself, and typically moves a centre by 0.1 eV, or by 0.3 for an early metal's d and 0.7 for a metal's p."}, "notes": ["Our DFT code projects the states on free atoms' orbitals, made orthogonal by Löwdin's method, and our own script averages over energy, so counts and shares are approximate.", "A shell's centre is the mean energy of the middle 80% of its filled states, over all its element's atoms, and its marks are the means around their 10% and 90% points. Its count includes its share of the bonds, so a formally empty shell has one too.", "What a shell has below the lowest energy that is counted, as in the 2s bands of N, O and F, is left out, so its count can be short.", "Energies are from the valence-band top, and states are counted down to −12 eV, or −17 for Ba 5p and Te 5s. A shell may have gaps between its marks, so its centre is a mean and needn't be a level. Weight in a distant band can pull a mark far out, and the centre too.", "The shares of the highest filled and the lowest empty state are means over any states that are degenerate with them. Those within 0.3 eV can differ, since a flatter band nearby can outweigh that state.", "The rest of the states lies in shells that aren't named, such as most elements' outer s, or in no orbital, as between the atoms. Most metals' empty p shells aren't projected on, so their neighbours' counts and shares take in part of that weight.", "The empty d shell of Ba is projected on for the shares, and not for the counts.", "The d shell of Ba is wide enough to take in part of the neighbours' states, so its weight in the filled states can be too high.", "These states are calculated without spin–orbit coupling, which would split Ba 5p and Te 5p.", "The remaining notes are on the crystal's structure and ground state.", "In our tests on compounds of Rh, Ir, Pd, Pt or Au with oxygen or a halogen, the gap in r²SCAN was typically 30 to 50% narrower than HSE06's, which may itself be too wide."], "structure": {"cell": {"a": 5.22, "c": 5.841}, "sites": [["Ba", "1a", 0, 0, 0], ["Pd", "1d", "1/3", "2/3", 0.5], ["Te", "1f", "2/3", "1/3", 0.5], ["O", "6l", 0.3798, 0.0095, 0.6873]], "relaxed_in": "r²SCAN", "starting_structure": "a calculated one from the Alexandria database"}, "values": {"filled_shells": {"Ba 5p": {"electrons_per_atom": 5.9, "centre_eV": -10.41, "lower_mark_eV": -10.7, "upper_mark_eV": -8.8}, "Pd 4d": {"electrons_per_atom": 7.9, "centre_eV": -3.44, "lower_mark_eV": -6.0, "upper_mark_eV": -0.4}, "Te 5s": {"electrons_per_atom": 0.7, "centre_eV": -9.31, "lower_mark_eV": -10.6, "upper_mark_eV": -6.7}, "Te 5p": {"electrons_per_atom": 1.2, "centre_eV": -5.33, "lower_mark_eV": -6.3, "upper_mark_eV": -2.6}, "O 2p": {"electrons_per_atom": 5.0, "centre_eV": -2.67, "lower_mark_eV": -6.0, "upper_mark_eV": -0.7}}, "shares_within_0.3_eV_of_the_valence_band_top_percent": {"O 2p": 67, "Pd 4d": 29, "Te 5p": 1, "Ba 5d": 1, "the rest": 2}, "shares_within_0.3_eV_of_the_conduction_band_bottom_percent": {"O 2p": 44, "Pd 4d": 42, "Te 5p": 2, "Ba 5d": 2, "the rest": 9}, "shares_of_the_highest_filled_state_percent": {"O 2p": 71, "Pd 4d": 26, "Te 5s": 1, "the rest": 2}, "shares_of_the_lowest_empty_state_percent": {"Pd 4d": 44, "O 2p": 39, "Ba 5d": 3, "Te 5p": 3, "the rest": 10}}, "ground_state": {"method": "r²SCAN", "program": "our DFT code", "energy_above_hull_meV_per_atom": 0, "magnetic_order": "none"}, "notes_on_the_results": {"notes": ["The highest energy at which Ba 5p holds most of the states is −10.22 eV, and the next band begins 0.55 eV above that."]}, "run_times": {"this_property": ["Our DFT code, r²SCAN single point with density of states, 2 runs (9 atoms, 180 k-points, 1,440-point k-mesh for the density of states): 13 s each on 16 vCPUs (AMD EPYC).", "Of these, the runs added for the analysis of the shells (methods run: r²SCAN) used 3.5 vCPU-minutes.", "Of these, the runs added for the analysis of the band edges (methods run: r²SCAN) used 3.5 vCPU-minutes.", "A calculation may also rest on runs that weren't added for it."]}}